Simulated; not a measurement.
{"formula": "CeNbO4", "space_group": "I4_1/a", "property": "relaxed structure and formation energy", "method": {"name": "r²SCAN+U (U = 1 eV on Ce)", "program": "dft", "known_error": "On oxides and halides of Ce and uranium in our tests, it missed measured formation enthalpies by 0.04 eV per atom on average."}, "notes": ["A learned potential took the relaxation's first steps, and DFT finished it. No distortion of lower symmetry was looked for, except any that an order of spins or orbitals brings, so the crystal may be unstable against one.", "The hull is built from a list of measured and predicted phases of these elements, in the same method. Most of those were relaxed by a learned potential and then loosely by DFT, which in a few left the potential's cell as it was.", "The energies of the metals with a U, and of O₂, F₂ and Cl₂, each have a shift that is fitted to measured formation enthalpies.", "The formation energy is relative to Ce's fitted energy, bcc Nb and O₂'s fitted energy.", "The electrons with a U may settle in several states, and this is the lowest that a search found in this cell. The moment on Ce is the spin alone, without the orbital moment, which opposes the spin and is usually larger.", "In our tests on UO₂, CeO₂ and CeF₃, the gap in r²SCAN+U was about 1 to 3 eV too narrow (against the measured gaps in Chen and Kaltsoyannis, J. Phys. Chem. C 126, 11426, 2022; Lukens et al., Chemical Science, 2023; and Itoh et al., Journal of Luminescence, 2009).", "r²SCAN+U can choose the wrong magnetic order, or give one to a crystal that really has none."], "caution": "Some of these results are doubtful; see the notes after them.", "structure": {"origin_choice": 2, "cell": {"a": 5.373, "c": 11.513}, "sites": [["Ce", "4a", 0, 0.25, 0.125], ["Nb", "4b", 0, 0.25, 0.625], ["O", "16f", 0.1646, 0.0059, 0.7113]], "relaxed_in": "r²SCAN+U (U = 1 eV on Ce)", "before_relaxation": {"source": "a measured one from the Crystallography Open Database", "space_group": "I4_1/a", "origin_choice": 2, "cell": {"a": 5.377, "c": 11.595}, "sites": [["Ce", "4a", 0, 0.25, 0.125], ["Nb", "4b", 0, 0.25, 0.625], ["O", "16f", 0.1617, 0.0068, 0.7102]]}}, "values": {"formation_energy_eV_per_atom": -3.509, "energy_above_hull_meV_per_atom": 0, "band_gap_eV": 1.56, "gap_is_direct": false, "least_direct_gap_eV": 1.68, "density_g_per_cm3": 5.94, "volume_Å3_per_atom": 13.85, "magnetic_order": "ferromagnetic", "kind_of_order_is_decided_in_this_method": false, "net_moment_μB_per_formula_unit": 1.0, "dimensions_of_bonding": 3, "is_polar": false, "nearest_neighbours_Å": {"Nb–O": 1.87, "Ce–O": 2.47}, "neighbours": {"Ce": "8 O (4 at 2.47 and 4 at 2.50 Å) [CeO₈ triangular dodecahedron]", "Nb": "4 O at 1.87 Å [NbO₄ tetrahedron, angles 106 to 116°]", "O": "1 Nb at 1.87 Å and 2 Ce at 2.47 and 2.50 Å"}, "shortest_distances_of_other_pairs_Å": {"Ce–Nb": 3.8, "Ce–Ce": 3.94, "Nb–Nb": 3.94}, "lowest_mixture_of_other_formulas": [{"formula": "CeNb3O9", "space_group": "C2/m", "share_of_atoms": 0.542, "formation_energy_eV_per_atom": -3.228, "structure_is_by_analogy": true}, {"formula": "Ce3NbO7", "space_group": "Cmcm", "share_of_atoms": 0.458, "formation_energy_eV_per_atom": -3.674, "structure_is_by_analogy": true}], "energy_above_that_mixture_meV_per_atom": -77}, "measured": ["Measured at 1073 K: a = 5.377 Å and c = 11.595 Å (Skinner et al., Acta Crystallographica C, 2004; COD 2013917). That crystal was hot, and may have another form when cold. The relaxed one has no thermal expansion. The relaxed volume is 0.8% smaller. In the measured cell, the relaxed fractional coordinates put every atom within 0.03 Å of its measured place.", "Measured on CeNbO4 (monoclinic fergusonite, C2/c): band gap 3.25 eV (powder, 300 K, diffuse reflectance).", "Measured on CeNbO4 (C2/c): optical gap 3.25 eV (from a fit with excitons, not a Tauc plot, at room temperature, by diffuse reflectance, on a powder).", "Measured on CeNbO4 (C2/c): volume 13.52 Å³/atom (diffraction).", "Measured on CeNbO4 (C2/c): volume 13.54 Å³/atom (100 K, diffraction)."], "notes_on_the_results": {"notes": ["The lowest orders that were compared lie within 1 meV per magnetic atom of each other, so in this method the crystal would order only below about 10 K, if at all, unless other pairs of spins couple more strongly.", "In a separate calculation of its elastic constants at 0 K, a strain lowered the structure's energy, so it came out mechanically unstable. These values are for it undistorted.", "Through its 8 O, Ce shares edges with 4 Ce, and corners with 8 Nb. Through its 4 O, Nb shares corners with 8 Ce.", "Another structure of this formula, a measured one (COD 9009751) in space group C2/c, lies 2 meV per atom below the crystal, which counts as a tie, and has nearly the same volume.", "The relaxed crystal is itself among the listed phases, one from the Materials Project, and the Materials Project or the COD lists a sample in its space group.", "The magnetic order is undecided, since the lowest states are too close to rank with confidence.", "The gap depends on the order: in r²SCAN+U and on the same k-points, another state, with opposed spins and no net moment, has a gap that is 0.08 eV wider.", "Occupations of the f shells' natural orbitals, out of 1 for each spin, with U = 1 eV on Ce: Ce, majority 0.99, 0.03, 0.02 × 2, 0.01 × 3 and minority 0.03, 0.01 × 6.", "The band gap is indirect, from Γ to a point near k = (0.44, 0.44, 0.44). Both edges of the gap belong to the majority spin. The least direct gap within one spin lies at a point near k = (0.31, 0.4, 0.05). Here k is in the reciprocal axes of the conventional cell."]}, "run_times": {"relaxation_and_ground_state": ["The learned potential PET-MAD, first guess at the structure, which DFT may not use (12 atoms): 17 s on 4 vCPUs (AMD EPYC).", "r²SCAN+U single point, 12 runs (12 atoms): from 12 s (75 k-points, light settings) to 75 s (245 k-points, spin-polarised) on 4 vCPUs (AMD EPYC), summing to 5.6 min.", "r²SCAN+U single point, 5 runs (24 atoms, spin-polarised): from 18 s (36 k-points, light settings) to 2.0 min (128 k-points) on 16 vCPUs (AMD EPYC), summing to 3.5 min.", "r²SCAN+U search for the lowest filling of the orbitals, 2 runs (12 atoms, 16 k-points, spin-polarised, light settings): 11 to 13 s each on 4 vCPUs (AMD EPYC).", "r²SCAN+U relaxation (12 atoms, 75 k-points, spin-polarised, 9 steps): 52 s on 16 vCPUs (AMD EPYC).", "r²SCAN+U single point with band energies, 2 runs (12 atoms, 256 k-points, spin-polarised): 23 s (bands at 81 k-points) and 25 s (bands at 33 k-points) on 16 vCPUs (AMD EPYC).", "Together these used 1.8 vCPU-hours."]}}